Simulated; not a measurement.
{"formula": "La3InB", "space_group": "Pm-3m", "property": "plasma frequency and Fermi velocity", "method": {"name": "r²SCAN", "program": "The DFT code and BoltzTraP2 26.3.1", "known_error": "In our tests on 28 metals, its plasma frequencies missed the measured ones by 13% in the median and were mostly too high, most of all in the magnets Fe and FeSn, at 1.7 and 2.6 times the measured."}, "notes": ["BoltzTraP2 interpolated the bands from 140 irreducible k-points. The sums over the Fermi surface are at 300 K, without spin–orbit coupling. The plasma frequency is Drude's, unscreened. All electrons are taken to have one mean free path λ, which isn't calculated. Correlations that make electrons heavier are left out."], "structure": {"cell": {"a": 5.348}, "sites": [["La", "3c", 0, 0.5, 0.5], ["In", "1a", 0, 0, 0], ["B", "1b", 0.5, 0.5, 0.5]], "relaxed_in": "r²SCAN", "starting_structure": "a calculated one from the Materials Project"}, "values": {"plasma_frequency_eV": 3.32, "rms_fermi_velocity_1e5_m_per_s": 3.61, "resistivity_times_mean_free_path_1e-16_ohm_m2": 17.1}, "ground_state": {"method": "r²SCAN", "program": "dft", "energy_above_hull_meV_per_atom": 196, "magnetic_order": "none"}, "notes_on_the_results": {"notes": ["On their own k-mesh, these sums have 0.99 states per eV and atom at the Fermi level."]}, "run_times": {"this_property": ["r²SCAN single point with band energies, 3 runs (5 atoms, 500 k-points): from 8 s (bands at 28 k-points) to 35 s (bands at 140 k-points) on 4 vCPUs, summing to 51 s.", "r²SCAN single point with band energies, 2 runs (5 atoms, 500 k-points, bands at 320 k-points): 11 s each on 16 vCPUs (AMD EPYC).", "BoltzTraP2, band interpolation and Boltzmann transport, 3 runs (5 atoms): from 5 s (7 bands, 28 irreducible k-points) to 6 s (8 bands, 140 irreducible k-points) on 4 vCPUs (AMD EPYC), summing to 17 s.", "Together these used 10 vCPU-minutes."]}}